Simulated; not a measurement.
{"formula": "FrNpF6", "space_group": "P-1", "property": "electric field gradients and quadrupole couplings", "method": {"name": "r²SCAN+U (U = 1 eV on Np)", "program": "dft", "known_error": "In our tests on 74 crystals, none a known magnet or with a U, 83 quadrupole couplings lay typically 10% from the measured ones, but small ones can be far off, and in four salts with nearly degenerate d orbitals Fe's Mössbauer splittings were mostly 1.6 to 3 times too large."}, "notes": ["The gradients are for atoms at rest. Vzz is the tensor's principal value of largest size. A site's number counts its element's sites in the structure's order.", "Spin–orbit coupling is left out, which can move the gradients at and beside Np. In our tests it moved some heavy elements' by next to nothing, and Bi's in Bi₂Se₃ by over half.", "We haven't compared a gradient at Fr with measurement, so the known error doesn't cover it.", "The gradients are those of the magnetic state, whose order, uneven filling of the orbitals or slight distortion can give a site a gradient or an asymmetry that the structure's symmetry forbids. Where it makes a site's atoms differ, the largest is given.", "The remaining notes are on the crystal's structure and ground state.", "Nearly all the compounds of Fr from which the hull is built are copies of like elements' compounds, so a missing competing phase is likelier than usual.", "The ground state's moments on neptunium are the spins alone, without the orbital moments that spin–orbit coupling brings. The real moments on neptunium, and their order, may be quite different, or they may vanish.", "With spin–orbit coupling a gap in r²SCAN+U is usually too narrow, so it needn't be nearer the real one than the gap without.", "r²SCAN+U can choose the wrong magnetic order, or give one to a crystal that really has none."], "caution": "The crystal's structure or ground state is in some doubt; see the notes after the results.", "values": {"sites": {"Fr": {"Vzz_1e21_V_per_m2": 16.0, "asymmetry": 0.08}, "Np": {"Vzz_1e21_V_per_m2": null}, "F1": {"Vzz_1e21_V_per_m2": 5.15, "asymmetry": 0.46, "Vzz_axis": "towards a neighbouring Np"}, "F2": {"Vzz_1e21_V_per_m2": 5.15, "asymmetry": 0.09, "Vzz_axis": "towards a neighbouring Np"}, "F3": {"Vzz_1e21_V_per_m2": 5.09, "asymmetry": 0.13, "Vzz_axis": "towards a neighbouring Np"}}}, "structure": {"cell": {"a": 5.369, "b": 5.395, "c": 5.662, "alpha": 95.39, "beta": 95.58, "gamma": 96.79}, "sites": [["Fr", "1a", 0, 0, 0], ["Np", "1h", 0.5, 0.5, 0.5], ["F", "2i", 0.1672, 0.3085, 0.5806], ["F", "2i", 0.3161, 0.5801, 0.1826], ["F", "2i", 0.4246, 0.824, 0.6924]], "relaxed_in": "r²SCAN+U (U = 1 eV on Np)", "starting_structure": "a guess, made by putting other elements into another crystal's structure, with its cell estimated from like compounds, by learned potentials and a fit to DFT's volumes"}, "ground_state": {"method": "r²SCAN+U", "program": "dft", "energy_above_hull_meV_per_atom": 0, "magnetic_order": "ferromagnetic", "kind_of_order_is_decided_in_this_method": false}, "notes_on_the_results": {"notes": ["In 10²¹ V/m², Vzz comes out as −14.8 (asymmetry 0.12) at Np. That isn't given as a value, since the f shell may be partly filled, and this calculation can't be relied on for which of its orbitals are filled.", "By Löwdin's projections, F1's p orbital along the axis of Vzz holds 1.77 electrons, and the two across it 1.86 each on average; F2's p orbital along the axis of Vzz holds 1.77 electrons, and the two across it 1.86 each on average; F3's p orbital along the axis of Vzz holds 1.77 electrons, and the two across it 1.86 each on average. These counts move charge from anions to cations, so they compare only between sites with like neighbours, and to about 0.03 electron. In our tests an imbalance of under 0.2 electron followed the gradient poorly.", "The remaining notes are on the crystal's structure and ground state.", "The crystal's relaxation began in space group R-3 with 8 atoms in the primitive cell, and didn't keep that symmetry.", "The magnetic order is undecided, since the lowest states are too close to rank with confidence.", "The electrons with a U may settle in several states, and this is the lowest that a search found in this cell. An order of f orbitals can distort a crystal far more here than it really does."]}, "run_times": {"this_property": ["r²SCAN+U single point with electric field gradients (8 atoms, 280 k-points, spin-polarised): 27 s on 16 vCPUs (Intel Xeon).", "r²SCAN+U single point (8 atoms, 280 k-points, spin-polarised): 43 s on 16 vCPUs (Intel Xeon).", "Together these used 19 vCPU-minutes."]}}